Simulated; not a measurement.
{"formula": "CaMn2O4", "space_group": "Pbcm", "property": "formation and cohesive energy", "units": {"formation energy": "eV per atom", "cohesive energy": "eV per atom"}, "notes": ["The measured volume is a single paper's, mostly at room temperature, and other papers' can differ from it by 1 or 2%.", "These energies are for 0 K, without zero-point motion, and without spin–orbit coupling unless their method names it.", "The starting structure is a measured one from the Crystallography Open Database, with 28 atoms in the primitive cell.", "The ground states with a U are in r²SCAN+U (U = 1.7 eV on Mn) and PBE+U (U = 3.9 eV on Mn).", "Each ground state has the lowest of a few collinear magnetic orders, which needn't be the real crystal's.", "A method without structure_from relaxed the crystal itself. Its time sums all of its runs on this crystal, with any search of magnetic orders. A method with structure_from starts from that ground state, whose runs its time leaves out, and so does one with relaxed_again_from, which then relaxes the crystal by its own method. Runs on elements and free atoms, which many crystals share, are mostly left out too. Machines differ, so like runs' times can differ severalfold. K-points are counted before symmetry."], "calculated": {"the local density approximation": [{"method": "LDA", "program": "our DFT code", "notes": ["Its PAW files were made for PBE, and in tests two programs' LDA formation energies typically differed by 0.01 eV per atom, and by 0.02 in oxides."], "values": {"formation energy": -2.31}, "volume_above_measured_percent": -6.7, "magnetic_order": "antiferromagnetic", "vCPU_hours": 6.3, "longest_run": "Our DFT code, LDA single point with band energies (56 atoms, 72 k-points, bands at 54 k-points, spin-polarised): 2.1 min on 16 vCPUs (Intel Xeon)"}], "GGAs": [{"method": "BLYP", "program": "our DFT code", "values": {"formation energy": -2.252}, "volume_above_measured_percent": 9.8, "magnetic_order": "antiferromagnetic", "vCPU_hours": 5.0, "longest_run": "Our DFT code, BLYP single point with band energies (56 atoms, 60 k-points, bands at 54 k-points, spin-polarised): 97 s on 16 vCPUs (Intel Xeon)"}, {"method": "PBE", "program": "our DFT code", "values": {"formation energy": -2.103}, "volume_above_measured_percent": 3.9, "magnetic_order": "antiferromagnetic", "vCPU_hours": 5.4, "longest_run": "Our DFT code, PBE single point with band energies (56 atoms, 72 k-points, bands at 54 k-points, spin-polarised): 3.5 min on 16 vCPUs (Intel Xeon)"}, {"method": "PBEsol", "program": "our DFT code", "values": {"formation energy": -2.133}, "volume_above_measured_percent": -2.0, "magnetic_order": "antiferromagnetic", "vCPU_hours": 4.4, "longest_run": "Our DFT code, PBEsol single point with band energies (56 atoms, 72 k-points, bands at 54 k-points, spin-polarised): 1.8 min on 16 vCPUs (AMD EPYC)"}, {"method": "revPBE", "program": "our DFT code", "values": {"formation energy": -1.989}, "volume_above_measured_percent": 8.5, "magnetic_order": "antiferromagnetic", "vCPU_hours": 2.9, "longest_run": "Our DFT code, revPBE single point with band energies (56 atoms, 60 k-points, bands at 54 k-points, spin-polarised): 3.0 min on 16 vCPUs (AMD EPYC)"}, {"method": "RPBE", "program": "our DFT code", "values": {"formation energy": -1.989}, "volume_above_measured_percent": 10.4, "magnetic_order": "antiferromagnetic", "vCPU_hours": 2.3, "longest_run": "Our DFT code, RPBE single point with band energies (56 atoms, 60 k-points, bands at 54 k-points, spin-polarised): 2.1 min on 16 vCPUs (Intel Xeon)"}], "GGAs with dispersion forces": [{"method": "BEEF-vdW", "program": "VASP 6.6.1", "values": {"formation energy": -2.207}, "volume_above_measured_percent": 6.1, "magnetic_order": "antiferromagnetic"}, {"method": "optB86b-vdW", "program": "VASP 6.6.1", "values": {"formation energy": -2.307}, "volume_above_measured_percent": -0.4, "magnetic_order": "antiferromagnetic"}, {"method": "optB88-vdW", "program": "VASP 6.6.1", "values": {"formation energy": -2.4}, "volume_above_measured_percent": 0.9, "magnetic_order": "antiferromagnetic"}, {"method": "PBE+D3", "program": "our DFT code", "values": {"formation energy": -2.176}, "volume_above_measured_percent": 0.6, "magnetic_order": "antiferromagnetic", "vCPU_hours": 4.4, "longest_run": "Our DFT code, PBE+D3 single point with band energies (56 atoms, 72 k-points, bands at 54 k-points, spin-polarised): 95 s on 16 vCPUs (Intel Xeon)"}, {"method": "rev-vdW-DF2", "program": "VASP 6.6.1", "values": {"formation energy": -2.287}, "volume_above_measured_percent": 0.0, "magnetic_order": "antiferromagnetic"}, {"method": "revPBE+D3", "program": "our DFT code", "values": {"formation energy": -2.112}, "volume_above_measured_percent": 1.0, "magnetic_order": "antiferromagnetic", "vCPU_hours": 5.3, "longest_run": "Our DFT code, revPBE+D3 single point with band energies (56 atoms, 72 k-points, bands at 54 k-points, spin-polarised): 95 s on 16 vCPUs (Intel Xeon)"}, {"method": "rVV10", "program": "VASP 6.6.1", "values": {"formation energy": -2.319}, "volume_above_measured_percent": 3.3, "magnetic_order": "antiferromagnetic"}, {"method": "vdW-DF-cx", "program": "VASP 6.6.1", "values": {"formation energy": -2.244}, "volume_above_measured_percent": -1.4, "magnetic_order": "antiferromagnetic", "notes_on_the_results": {"notes": ["Its formation energy is from fcc Ca (space group Fm-3m), antiferromagnetic fcc Mn (space group Fm-3m, not its usual form) and O₂ molecules."]}}, {"method": "vdW-DF2", "program": "VASP 6.6.1", "values": {"formation energy": -2.472}, "volume_above_measured_percent": 9.0, "magnetic_order": "antiferromagnetic"}, {"method": "vdW-DF3-opt2", "program": "VASP 6.6.1", "values": {"formation energy": -2.317}, "volume_above_measured_percent": -0.7, "magnetic_order": "antiferromagnetic", "notes_on_the_results": {"notes": ["Its formation energy is from fcc Ca (space group Fm-3m), antiferromagnetic fcc Mn (space group Fm-3m, not its usual form) and O₂ molecules."]}}], "meta-GGAs": [{"method": "LAK", "program": "VASP 6.6.1", "values": {"formation energy": -2.542}, "volume_above_measured_percent": 3.6, "magnetic_order": "antiferromagnetic"}, {"method": "MS2", "program": "VASP 6.6.1", "values": {"formation energy": -2.331}, "volume_above_measured_percent": 0.1, "magnetic_order": "antiferromagnetic", "notes_on_the_results": {"notes": ["Its formation energy is from fcc Ca (space group Fm-3m), antiferromagnetic distorted δ-Mn (space group I4/mmm, not its usual form) and O₂ molecules."]}}, {"method": "revTPSS", "program": "VASP 6.6.1", "notes": ["In our tests this functional took one or more elements, which it isn't run on, to energies that seem too low by over 0.1 eV per atom. A compound could do the same."], "values": {"formation energy": -2.173}, "volume_above_measured_percent": 0.0, "magnetic_order": "antiferromagnetic"}, {"method": "r²SCAN", "program": "our DFT code", "values": {"formation energy": -2.498, "cohesive energy": 5.34}, "volume_above_measured_percent": 0.1, "magnetic_order": "antiferromagnetic", "vCPU_hours": 2.6, "longest_run": "Our DFT code, r²SCAN relaxation (56 atoms, 16 k-points, spin-polarised, 6 steps): 4.8 min on 4 vCPUs (Intel Xeon Platinum 8375C)", "notes_on_the_results": {"notes": ["Its formation energy is from fcc Ca (space group Fm-3m), antiferromagnetic δ-Mn (space group Im-3m, lower in r²SCAN than its usual form) and O₂ molecules."]}}, {"method": "r²SCAN", "program": "VASP 6.6.1", "values": {"formation energy": -2.508, "cohesive energy": 5.33}, "volume_above_measured_percent": 0.3, "magnetic_order": "antiferromagnetic", "notes_on_the_results": {"notes": ["Its formation energy is from fcc Ca (space group Fm-3m), antiferromagnetic δ-Mn (space group Im-3m, lower in r²SCAN than its usual form) and O₂ molecules."]}}, {"method": "r²SCAN+D3", "program": "our DFT code", "values": {"formation energy": -2.541}, "volume_above_measured_percent": -1.0, "magnetic_order": "antiferromagnetic", "vCPU_hours": 4.4, "longest_run": "Our DFT code, r²SCAN+D3 single point with band energies (56 atoms, 72 k-points, bands at 54 k-points, spin-polarised): 3.4 min on 16 vCPUs (Intel Xeon)"}, {"method": "r²SCAN+D4", "program": "our DFT code", "values": {"formation energy": -2.541}, "volume_above_measured_percent": -0.7, "magnetic_order": "antiferromagnetic", "vCPU_hours": 4.6, "longest_run": "Our DFT code, r²SCAN+D4 single point with band energies (56 atoms, 72 k-points, bands at 54 k-points, spin-polarised): 2.4 min on 16 vCPUs (Intel Xeon)"}, {"method": "r²SCAN+rVV10", "program": "our DFT code", "values": {"formation energy": -2.558, "cohesive energy": 5.49}, "volume_above_measured_percent": -1.2, "magnetic_order": "antiferromagnetic", "vCPU_hours": 4.5, "longest_run": "Our DFT code, r²SCAN+rVV10 single point with band energies (56 atoms, 72 k-points, bands at 54 k-points, spin-polarised): 96 s on 16 vCPUs (Intel Xeon)", "notes_on_the_results": {"notes": ["Its formation energy is from fcc Ca (space group Fm-3m), antiferromagnetic δ-Mn (space group Im-3m, lower in r²SCAN+rVV10 than its usual form) and O₂ molecules."]}}, {"method": "SCAN", "program": "VASP 6.6.1", "values": {"formation energy": -2.516}, "volume_above_measured_percent": -0.6, "magnetic_order": "antiferromagnetic"}], "functionals with a Hubbard U": [{"method": "PBE+U", "program": "our DFT code", "is_fitted_to_such_measurements": true, "notes": ["The reference energies of O₂, F₂, Cl₂ and each metal with a U, and most values of U, were fitted to measured formation enthalpies, which may have included this crystal's."], "values": {"formation energy": -2.379}, "volume_above_measured_percent": 5.6, "magnetic_order": "antiferromagnetic", "vCPU_hours": 2.7, "longest_run": "Our DFT code, PBE+U single point with band energies (56 atoms, 60 k-points, bands at 54 k-points, spin-polarised): 2.1 min on 16 vCPUs (AMD EPYC)"}, {"method": "r²SCAN+U", "program": "our DFT code", "is_fitted_to_such_measurements": true, "notes": ["The reference energies of O₂, F₂, Cl₂ and each metal with a U, and most values of U, were fitted to measured formation enthalpies, which may have included this crystal's."], "values": {"formation energy": -2.469}, "volume_above_measured_percent": 0.9, "magnetic_order": "antiferromagnetic", "vCPU_hours": 2.8, "H100_GPU_hours": 0.0015, "longest_run": "Our DFT code, r²SCAN+U single point (28 atoms, 24 k-points, spin-polarised, light settings): 2.0 min on 4 vCPUs (AMD EPYC 7R43)"}], "hybrid functionals": [{"method": "B3LYP", "program": "our DFT code", "values": {"formation energy": -2.486}, "volume_above_measured_percent": 4.3, "magnetic_order": "antiferromagnetic", "vCPU_hours": 13, "longest_run": "Our DFT code, B3LYP single point (56 atoms, 12 k-points, spin-polarised): 7.9 min on 32 vCPUs (AMD EPYC)"}, {"method": "HSE06", "program": "our DFT code", "values": {"formation energy": -2.303}, "volume_above_measured_percent": 0.8, "magnetic_order": "antiferromagnetic", "vCPU_hours": 11, "longest_run": "Our DFT code, HSE06 single point (28 atoms, 24 k-points, spin-polarised): 4.9 min on 16 vCPUs (Intel Xeon)"}, {"method": "HSEsol", "program": "our DFT code", "values": {"formation energy": -2.413}, "volume_above_measured_percent": -2.6, "magnetic_order": "antiferromagnetic", "vCPU_hours": 39, "longest_run": "Our DFT code, HSEsol relaxation (56 atoms, 12 k-points, spin-polarised, 7 steps): 26 min on 32 vCPUs (AMD EPYC)"}, {"method": "PBE0", "program": "our DFT code", "values": {"formation energy": -2.323}, "volume_above_measured_percent": 0.8, "magnetic_order": "antiferromagnetic", "vCPU_hours": 15, "longest_run": "Our DFT code, PBE0 relaxation (28 atoms, 24 k-points, spin-polarised, 5 steps): 7.3 min on 16 vCPUs (AMD EPYC)"}, {"method": "r²SCAN0", "program": "our DFT code", "values": {"formation energy": -2.48}, "volume_above_measured_percent": -1.1, "magnetic_order": "antiferromagnetic", "vCPU_hours": 14, "longest_run": "Our DFT code, r²SCAN0 single point (56 atoms, 12 k-points, spin-polarised): 7.5 min on 32 vCPUs (AMD EPYC)"}, {"method": "r²SCANh", "program": "our DFT code", "values": {"formation energy": -2.504}, "volume_above_measured_percent": -0.3, "magnetic_order": "antiferromagnetic", "vCPU_hours": 13, "longest_run": "Our DFT code, r²SCANh relaxation (28 atoms, 24 k-points, spin-polarised, 5 steps): 6.8 min on 16 vCPUs (AMD EPYC)"}]}, "without_a_value": [{"methods": ["AM05 in VASP"], "why": "It ran, and gave no value of this that we count. Its report says: Elemental O couldn't be calculated in AM05, so there is no formation energy."}, {"methods": ["OFR2 in VASP"], "why": "Our set-up doesn't run it."}], "notes_on_the_results": {"notes_on_several_methods": [{"methods": ["BLYP", "PBE", "PBEsol", "revPBE", "RPBE", "BEEF-vdW"], "note": "Its formation energy is from fcc Ca (space group Fm-3m), α-Mn (space group I-43m, taken as ferrimagnetic, unlike the real metal) and O₂ molecules."}, {"methods": ["optB86b-vdW", "optB88-vdW", "PBE+D3", "rev-vdW-DF2", "revPBE+D3", "rVV10", "vdW-DF2", "revTPSS"], "note": "Its formation energy is from fcc Ca (space group Fm-3m), antiferromagnetic γ-Mn (space group I4/mmm, not its usual form) and O₂ molecules."}, {"methods": ["LAK", "r²SCAN+D3", "r²SCAN+D4", "SCAN", "B3LYP", "HSE06", "HSEsol", "PBE0", "r²SCAN0", "r²SCANh"], "note": "Its formation energy is from fcc Ca (space group Fm-3m), antiferromagnetic δ-Mn (space group Im-3m, not its usual form) and O₂ molecules."}]}}